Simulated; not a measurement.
{"formula": "La3CrN5", "space_group": "I4/mcm", "property": "orbital make-up of the electronic states", "method": {"name": "r²SCAN, with Löwdin's projections of the states", "program": "our DFT code", "known_error": "In our tests on 61 crystals, our DFT code and VASP agreed within 0.05 eV on a centre and 1 point on a share nine times in ten, but another choice of orbitals often changes a share by 10 to 60% of itself, and typically moves a centre by 0.1 eV, or by 0.3 for an early metal's d and 0.7 for a metal's p."}, "notes": ["Our DFT code projects the states on free atoms' orbitals, made orthogonal by Löwdin's method, and our own script averages over energy, so counts and shares are approximate.", "A shell's centre is the mean energy of the middle 80% of its filled states, over all its element's atoms, and its marks are the means around their 10% and 90% points. Its count includes its share of the bonds, so a formally empty shell has one too.", "What a shell has below the lowest energy that is counted, as in the 2s bands of N, O and F, is left out, so its count can be short.", "Energies are from the valence-band top, and states are counted down to −12 eV. A shell may have gaps between its marks, so its centre is a mean and needn't be a level. Weight in a distant band can pull a mark far out, and the centre too.", "The shares of the highest filled and the lowest empty state are means over any states that are degenerate with them. Those within 0.3 eV can differ, since a flatter band nearby can outweigh that state.", "The rest of the states lies in shells that aren't named, such as most elements' outer s, or in no orbital, as between the atoms. Most metals' empty p shells aren't projected on, so their neighbours' counts and shares take in part of that weight.", "The d shell of La is wide enough to take in part of the neighbours' states, so its weight in the filled states can be too high.", "The f shell of La is empty in the free atom, so its count is mixed in from other states, and its weight in the filled states depends much on the projection.", "r²SCAN puts the empty f levels of La too low, so their share of the lowest empty states can be too high."], "structure": {"cell": {"a": 6.866, "c": 11.27}, "sites": [["La", "4a", 0, 0, 0.25], ["La", "8h", 0.1749, 0.6749, 0], ["Cr", "4b", 0, 0.5, 0.25], ["N", "4c", 0, 0, 0], ["N", "16l", 0.1412, 0.6412, 0.3428]], "relaxed_in": "r²SCAN", "starting_structure": "a calculated one from the Alexandria database"}, "values": {"filled_shells": {"La 5d": {"electrons_per_atom": 1.4, "centre_eV": -2.78, "lower_mark_eV": -5.3, "upper_mark_eV": -1.0}, "La 4f": {"electrons_per_atom": 0.2, "centre_eV": -1.7, "lower_mark_eV": -3.8, "upper_mark_eV": -0.4}, "Cr 3d": {"electrons_per_atom": 4.1, "centre_eV": -4.19, "lower_mark_eV": -4.8, "upper_mark_eV": -3.0}, "N 2p": {"electrons_per_atom": 3.9, "centre_eV": -2.66, "lower_mark_eV": -4.5, "upper_mark_eV": -0.8}}, "shares_within_0.3_eV_of_the_valence_band_top_percent": {"N 2p": 76, "La 5d": 8, "La 4f": 8, "Cr 3d": 1, "the rest": 7}, "shares_within_0.3_eV_of_the_conduction_band_bottom_percent": {"La 5d": 44, "Cr 3d": 35, "N 2p": 13, "La 4f": 4, "the rest": 5}, "shares_of_the_highest_filled_state_percent": {"N 2p": 80, "La 4f": 8, "La 5d": 5, "the rest": 7}, "shares_of_the_lowest_empty_state_percent": {"La 5d": 47, "Cr 3d": 39, "N 2p": 9, "La 4f": 2, "the rest": 4}}, "ground_state": {"method": "r²SCAN", "program": "our DFT code", "energy_above_hull_meV_per_atom": 0, "magnetic_order": "none"}, "notes_on_the_results": {"notes": ["The remaining notes are on the crystal's structure and ground state.", "At its size, the gap in r²SCAN is typically 20 to 40% too narrow, by our tests, and can be under half the real one."]}, "run_times": {"this_property": ["Our DFT code, r²SCAN single point with density of states (18 atoms, 5×5×5 k-mesh, 10×10×10 k-mesh for the density of states): 24 s on 16 vCPUs (AMD EPYC)."]}}